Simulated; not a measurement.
{"compound": "Ga(py)Cl3", "formula": "C5H5Cl3GaN", "g_per_mol": 255.2, "ligands_with_charges_guessed_from_their_bond_lengths": {"py": "c1ccncc1, bound by 1 N", "Cl": "[Cl-], bound by 1 Cl"}, "crystal": "The start is a measured structure (at 123 K, Alexey Y. Timoshkin et al., 2012, doi:10.1021/ic301507c; COD 4330861). As it's used here, it's in P2_1/c and is made of molecules, with 4 C5H5Cl3GaN in a primitive cell.", "method": "Plane-wave PAW DFT in VASP 6.6.1, at 520 eV, without spin–orbit coupling. rev-vdW-DF2 relaxed the crystal, with its cell and in its starting symmetry unless a mode at Γ proved clearly unstable, and the free molecule. r²SCAN-D4, r²SCAN+rVV10 and, in all but the dearest crystals, PBE0-D4 are single points on those structures. The compound is taken to stay this crystal and to evaporate whole: melting, other crystal forms, the loss of a ligand and decomposition weren't calculated, so a value doesn't show that it can be sublimed. Each molecule is in a cube that keeps it over 9 Å from its images, with a dipole correction. The crystal's k-mesh is 3×2×1 for its energies, in a primitive cell of 6.4×9.0×15.9 Å. PBE0's exact exchange is cut off at 7 Å in both phases. No larger or smaller molecule was tried in the vapour. Its vibrations weren't calculated, so it has no vapour pressure, and the crystal's stability is untested.", "known_errors": ["In a check against measurements, rev-vdW-DF2 met our marks for enthalpies and temperatures, but missed our mark for changes between like compounds. They're mostly halides, carbonyls, cyclopentadienyls and β-diketonates, with no amide or alkoxide. Some vibrations, single points and gases' shapes were redone after its first scores.", "On 69 measured crystals the enthalpy's mean error was 13% in rev-vdW-DF2, 13% in r²SCAN-D4, 19% in r²SCAN+rVV10 and 11% in PBE0-D4, with biases of +8%, +3%, +17% and +3%. Part of that is the measurements', as two of one compound differ by 13% on average, in the 39 that have several. In rev-vdW-DF2 the change between 92 like pairs was off by 14 kJ/mol (81% of its mean size), with the right sign in 40 of the 53 changes of 10 kJ/mol or more.", "On 29, the kelvins at which a measured pressure is reached were off by 8%, 12%, 8% and 12%, in that order of methods, and the pressures by a mean 1.0, 1.6, 1.0 and 1.7 powers of ten. For the 16 metal-organics, hypothetical packings included, log10 of the calculated pressure over the measured one averaged +1.2, +1.9, +0.1 and +2.4, and 9 M(acac)3's entropies of sublimation were 12 to 20% too high, which r²SCAN+rVV10's high enthalpies offset.", "Hypothetical packings were off by 24% in 25 enthalpies and 15% in 6 temperatures, in rev-vdW-DF2. The worst temperature, ZrBr4's, was off by -44%.", "A second DFT program, our DFT code, repeated 44 early crystals' static energies on the same structures. It differed by a mean 1.5% in r²SCAN+rVV10, but was always lower in rev-vdW-DF2: by 4 to 7% for compounds with carbon, and by up to 18% for halides.", "In small crystals, 680 eV (six tested) or finer grids (five) moved the static energies by 0.6% at most. Another 3 Å on the least vacuum and the mesh's least repeat (eleven) moved them by up to 0.3%, or 2% in SbI3. A larger cell for the vibrations moved six crystals' entropies by up to 1.6%, and their lowest optical modes by up to 7%, but in 39 whose first cell had forces of over 0.04 eV/Å it moved the entropy by up to 6%, and in 17 of those a low mode by 10 to 58%. ", "For a random 30 early molecules of over 35 atoms, a longer search of the gas's shapes, from another seed, gained at most 0.6 kJ/mol (0.3% of the static energy). "], "spin": {"net_unpaired_electrons": "0", "about": "No other spin of the crystal's own molecule was calculated."}, "sublimation": [{"change": "Ga(py)Cl3, crystal → Ga(py)Cl3, gas", "static_energy_kJ_per_mol": {"rev-vdW-DF2": 114.0, "r²SCAN-D4": 112.2, "r²SCAN+rVV10": 118.2, "PBE0-D4": 120.0, "range": "7.8 kJ/mol, 7% of their mean size"}, "enthalpy_at_298_K_kJ_per_mol_guessed_as_2RT_less": {"rev-vdW-DF2": 109.0, "r²SCAN-D4": 107.3, "r²SCAN+rVV10": 113.3, "PBE0-D4": 115.0, "range": "7.7 kJ/mol, 7% of their mean size"}}], "parts_of_the_first_static_energy_kJ_per_mol": {"parting_the_rigid_molecules_in_rev-vdW-DF2": 122.7, "their_relaxing_in_the_gas_in_rev-vdW-DF2": -8.7, "the_D4_term_of_r²SCAN-D4": 48.0, "the_D4_term_of_PBE0-D4": 90.2}, "in_rev-vdW-DF2": {"mean_bonds_Å": {"measured": {"Ga–Cl": 2.156, "Ga–N": 1.966}, "relaxed_crystal": {"Ga–Cl": 2.181, "Ga–N": 1.987}, "gas": {"Ga–Cl": 2.166, "Ga–N": 2.05}}, "crystal": {"density_g_per_cm3": 1.904, "short_contacts_between_molecules_Å": {"Cl···H": 2.67, "Cl···N": 3.37, "Cl···C": 3.48, "Ga···Cl": 4.12}, "space_group": "P2_1/c", "hall_symbol": "-P 2ybc", "cell_Å_and_degrees": [6.374, 15.899, 9.762, 90.0, 115.879, 90.0], "fractional_sites": "Ga 0.8171 0.1877 0.7207; Cl 0.5475 0.1285 0.5204; Cl 0.1579 0.1893 0.7179; Cl 0.8431 0.1293 0.9300; N 0.7372 0.3083 0.7235; C 0.6417 0.4781 0.7205; C 0.8686 0.4483 0.8033; C 0.4640 0.4213 0.6396; C 0.9108 0.3628 0.8032; C 0.5173 0.3365 0.6426; H 0.6037 0.5451 0.7189; H 0.0132 0.4908 0.8676; H 0.2843 0.4420 0.5737; H 0.0852 0.3363 0.8653; H 0.3855 0.2896 0.5794"}, "gas": {"Ga(py)Cl3": {"search": "The learned potential OrbMol-v2 relaxed 16 shaken starts, with any groups turned, and no other isomer tried. DFT relaxed the shape that it has in the crystal's start, and the potential's lowest. They ended within 0.3 kJ/mol.", "ligand_atoms_at_bonding_distance": "Ga has 3 Cl and 1 N", "dipole_D": 9.02, "structure_Å": "Ga -0.508 -0.442 -0.539; Cl -1.199 1.058 -1.941; Cl 0.799 -1.974 -1.338; Cl -2.010 -1.155 0.847; N 0.743 0.626 0.685; C 2.331 2.027 2.467; C 2.579 0.679 2.209; C 1.274 2.660 1.815; C 1.763 0.005 1.309; C 0.496 1.928 0.927; H 2.957 2.579 3.170; H 3.397 0.148 2.695; H 1.049 3.712 1.986; H 1.910 -1.046 1.056; H -0.338 2.367 0.377"}}}, "run_times": ["r²SCAN single point on a molecule, to choose its spin, in VASP (15 atoms): 48 s on 16 vCPUs (AMD EPYC).", "rev-vdW-DF2 relaxation of a crystal and its cell in VASP (60 atoms): 526 s on 16 vCPUs (AMD EPYC).", "single points on a crystal, up to r²SCAN+rVV10, in VASP (60 atoms): 356 s on 16 vCPUs (AMD EPYC).", "single points on a crystal, up to PBE0, in VASP (60 atoms): 1,773 s on 16 vCPUs (AMD EPYC).", "rev-vdW-DF2 single point on a molecule in its crystal's shape, in VASP (15 atoms): 75 s on 16 vCPUs (AMD EPYC).", "a search of a molecule's shapes, with the learned potential OrbMol-v2 (15 atoms): 25 s on 8 vCPUs (AMD EPYC).", "rev-vdW-DF2 relaxation of a molecule in VASP, 2 runs (15 atoms): 194 to 519 s each on 16 vCPUs (AMD EPYC).", "single points on a molecule, up to r²SCAN+rVV10, in VASP (15 atoms): 227 s on 16 vCPUs (AMD EPYC).", "single points on a molecule, up to PBE0, in VASP (15 atoms): 218 s on 16 vCPUs (AMD EPYC)."]}